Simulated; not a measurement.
{"formula": "LaYRu4P4", "space_group": "P4/mmm", "property": "relaxed structure and formation energy", "method": {"name": "r²SCAN", "program": "dft", "known_error": "On compounds other than oxides and halides in our tests, it missed measured formation enthalpies by 0.06 eV per atom and volumes by 1.6% on average. Its competing phases and elements may have used one too. Put on one zero, their energies agreed within 0.13 meV per atom in nine of ten, but about one magnetic run in fifty ended in another state."}, "notes": ["A learned potential took the relaxation's first steps, and DFT finished it. No distortion of lower symmetry was looked for, except any that an order of spins or orbitals brings, so the crystal may be unstable against one.", "The hull is built from a list of measured and predicted phases of these elements, in the same method. Most of those were relaxed by a learned potential and then loosely by DFT, which in a few left the potential's cell as it was.", "In our tests the cohesive energies of 22 transition metals missed by 0.4 eV per atom on average, and a compound carries its elements' errors in proportion.", "The states at the Fermi level are averaged over about 0.1 eV.", "A label such as P1 counts that element's sites, in the structure's order.", "Our list of phases has no other structure of this formula, so none was compared."], "structure": {"cell": {"a": 4.028, "c": 10.289}, "sites": [["La", "1a", 0, 0, 0], ["Y", "1d", 0.5, 0.5, 0.5], ["Ru", "4i", 0, 0.5, 0.2688], ["P", "2g", 0, 0, 0.3807], ["P", "2h", 0.5, 0.5, 0.1544]], "relaxed_in": "r²SCAN", "before_relaxation": {"source": "a guess, made by putting other elements into another crystal's structure, and relaxing or resizing it with learned potentials", "space_group": "P4/mmm", "cell": {"a": 4.009, "c": 10.462}, "sites": [["La", "1a", 0, 0, 0], ["Y", "1d", 0.5, 0.5, 0.5], ["Ru", "4i", 0, 0.5, 0.2691], ["P", "2g", 0, 0, 0.3814], ["P", "2h", 0.5, 0.5, 0.1606]]}}, "values": {"formation_energy_eV_per_atom": -1.147, "energy_above_hull_meV_per_atom": 0, "cohesive_energy_eV_per_atom": 5.82, "band_gap_eV": 0.0, "states_at_fermi_level_per_eV_per_atom": 0.37, "unenhanced_sommerfeld_coefficient_mJ_per_K2_per_mol_of_atoms": 0.87, "density_g_per_cm3": 7.52, "volume_Å3_per_atom": 16.69, "magnetic_order": "none", "dimensions_of_bonding": 3, "is_polar": false, "nearest_neighbours_Å": {"Ru–P": 2.32, "Y–P": 3.1, "La–P": 3.26}, "neighbours": {"La": "8 P at 3.26 Å, 8 Ru at 3.42 Å and 4 La at 4.03 Å [distorted LaP₈ cube; 2 more P at 3.92 Å]", "Y": "8 P at 3.10 Å and 8 Ru at 3.12 Å [2 more P at 3.56 Å]", "Ru": "4 P (2 at 2.32 and 2 at 2.33 Å), 4 Ru at 2.85 Å, 2 Y at 3.12 Å and 2 La at 3.42 Å [RuP₄ tetrahedron, angles 105 to 120°]", "P1": "4 Ru at 2.32 Å, 1 P at 2.45 Å and 4 Y at 3.10 Å", "P2": "4 Ru at 2.33 Å and 4 La at 3.26 Å"}, "lowest_mixture_of_other_formulas": [{"formula": "La3YRu8P8", "space_group": "P4/mmm", "share_of_atoms": 0.667, "formation_energy_eV_per_atom": -1.152, "structure_is_by_analogy": true}, {"formula": "YRu2P2", "space_group": "I4/mmm", "share_of_atoms": 0.333, "formation_energy_eV_per_atom": -1.133, "structure_is_from": "the Materials Project"}], "energy_above_that_mixture_meV_per_atom": -1}, "notes_on_the_results": {"notes": ["Through its 8 P, La shares faces with 4 La, edges with 4 La and 8 Ru, and corners with 16 Ru. Through its 8 P, Y shares faces with 4 Y, edges with 4 Y and 8 Ru, and corners with 16 Ru. Through its 4 P, Ru shares edges with 2 La, 2 Y and 4 Ru, and corners with 4 La, 4 Y and 4 Ru (Ru–P–Ru 119 to 120°).", "The formation energy is relative to double hcp La, hcp Y (ferromagnetic in r²SCAN, unlike the real metal; the moments lower that metal by about 40 meV per Y atom), hcp Ru and black P (measured enthalpies usually start from red P or else from white P, which lies higher).", "The relaxed crystal is itself among the listed phases, one built by analogy with a form of LaPrCo₄P₄.", "No lower state came from starting with parallel spins."]}, "run_times": {"relaxation_and_ground_state": ["The learned potential PET-MAD, first guess at the structure, which DFT may not use (10 atoms): 8 s on 4 vCPUs (Intel Xeon).", "r²SCAN single point, 5 runs (10 atoms): from 10 s (196 k-points, light settings) to 20 s (576 k-points) on 4 vCPUs (AMD EPYC), summing to 71 s.", "r²SCAN relaxation (10 atoms, 256 k-points, 6 steps): 10 s on 16 vCPUs (AMD EPYC).", "r²SCAN single point with band energies (10 atoms, 256 k-points, bands at 148 k-points): 9 s on 16 vCPUs (AMD EPYC).", "Together these used 10 vCPU-minutes."]}}